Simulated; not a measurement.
{"formula": "MgCo2S4", "space_group": "Fd-3m", "property": "large polarons", "method": {"name": "r²SCAN, by Fröhlich's model and Feynman's solution of it, from the band masses, the Born charges and the vibrations at Γ", "program": "dft", "known_error": "In our tests on six simple semiconductors and halides, the electrons' coupling lay within 20% of the value that follows from measurements in five (listed by Devreese, arXiv:cond-mat/0004497) and was half of it in CuCl (whose measured phonon we took from memory), and holes, edges of d or f bands and compounds of Pb, Bi or Po weren't tested."}, "notes": ["Masses are in electron masses, at the polar phonons' energy from each band edge, and α is the Fröhlich coupling. The model leaves out short-range forces, which can trap a carrier whatever its α.", "Here k is in the reciprocal vectors of the cell that is given.", "The remaining notes are on the crystal's structure and ground state.", "The gap in r²SCAN is typically 20 to 30% too narrow, by our tests."], "caution": "Some of these results are doubtful; see the notes after them.", "structure": {"origin_choice": 2, "cell": {"a": 9.758}, "sites": [["Mg", "8a", 0.125, 0.125, 0.125], ["Co", "16d", 0.5, 0.5, 0.5], ["S", "32e", 0.2674, 0.2674, 0.2674]], "relaxed_in": "r²SCAN", "starting_structure": "a calculated one from the Materials Project"}, "values": {"electron_frohlich_coupling": 0.189, "electron_polaron_binding_meV": 7.1, "electron_polaron_mass_m_e": 0.84, "hole_frohlich_coupling": 0.306, "hole_polaron_binding_meV": 12, "hole_polaron_mass_m_e": 2.7, "mean_longitudinal_polar_phonon_meV": 38}, "ground_state": {"method": "r²SCAN", "program": "dft", "energy_above_hull_meV_per_atom": 71, "magnetic_order": "none"}, "notes_on_the_results": {"notes": ["ε∞ is 10.69 and ε₀ is 12.0, and 1/ε∞ − 1/ε₀, as a mean over directions, is 0.0100. The longitudinal polar modes that screen most lie between 24 and 51 meV.", "Electrons, at X: the conductivity mass is 0.81, and α uses ⟨√m⟩² = 0.96, over 2 bands. Summed over the polar modes, α is 0.19, and with a mean phonon of 38 meV the length √(ħ/2mω) is 10.3 Å. The polaron is bound by 7.1 meV, and its mass is 0.84. With the band's anisotropy, the coupling adds to the polaron's mass, to first order, as α = 0.21 would in a round band. By direction and band, the masses run from about 0.45 to 2.3 or more, so one mass stands for them only roughly.", "Holes, at a point near k = (0.41, 0.41, 0): the conductivity mass is 2.5, and α uses ⟨√m⟩² = 2.5. Summed over the polar modes, α is 0.31, and with a mean phonon of 38 meV the length √(ħ/2mω) is 6.4 Å. The polaron is bound by 11.5 meV, and its mass is 2.7. With the band's anisotropy, the coupling adds to the polaron's mass, to first order, as α = 0.36 would in a round band. By direction and band, the masses run from about 1.2 to 5.2 or more, so one mass stands for them only roughly.", "Each band within 0.12 eV of an edge is calculated out to 0.4 Å⁻¹ from it, and interpolated smoothly between the calculated directions. The conductivity mass is from the carriers' mean squared speed in those bands, by Boltzmann's weights. Their kT is set to two fifths of the phonons' energy, so that a parabolic band's current would be carried at that energy.", "For the coupling and the range of masses, a band is taken as a parabola in each direction, which understates α and the polaron's mass where it flattens further out. Where it doesn't reach the phonons' energy, the parabola is fitted where it comes nearest to that, and is rough. In the coupling, a split-off band counts by its Boltzmann factor at 300 K, or is left out if it's over 0.04 eV away and flat in some direction. A polaron's mass is the conductivity mass times the factor that Feynman's whole solution gives for the ellipsoid that best fits its band.", "With so narrow a calculated gap, ε∞ and a light band's mass can be far off, and the polarons' values with them."]}, "run_times": {"this_property": ["r²SCAN DFPT Γ-point phonons, permittivity and Born charges with their ground state (14 atoms, 5×5×5 k-mesh, further k-points of its own for the field's response): 49 s on 16 vCPUs (Intel Xeon).", "r²SCAN single point with band energies, 2 runs (14 atoms, 4×4×4 k-mesh): 8 s (bands at 1 k-point) and 30 s (bands at 56 k-points) on 4 vCPUs (Intel Xeon).", "r²SCAN single point with band energies (14 atoms, 4×4×4 k-mesh, bands at 106 k-points): 19 s on 16 vCPUs (Intel Xeon).", "Together these used 21 vCPU-minutes."]}}